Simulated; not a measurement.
{"formula": "BiBO3", "space_group": "P2_1/c", "property": "point defect", "of": {"defect": "Pb on Bi's site"}, "method": {"name": "HSE06 supercell at one k-point, with the atoms held where r²SCAN left them after a search in PBEsol, and corrected for its size", "program": "VASP 6.6.1, with our DFT code for the band gap and the permittivities, and pydefect 0.10.1 for the correction", "known_error": "Only two deep acceptors' levels were checked, which were 0.06 and 0.13 eV deeper than measured; it binds localised holes less deeply than our study in r²SCAN, by up to 2 eV in the widest gaps."}, "notes": ["Charges from +1 to −1 were calculated, in a supercell of 80 atoms whose images lie 10.1 Å apart. There, at one mean-value k-point, away from Γ, VASP relaxed nine defect structures with PBEsol, and then, with r²SCAN, the best at each charge that the defect held. A relaxation stops, often at its first step in the second functional, once it is predicted to gain under 4 meV more in the first or 8 meV in the second, and that gain is counted. One that runs out of steps may have up to 50 meV left. The size correction (after Kumagai and Oba) uses a static permittivity of 12 to 24 by axis.", "Spin–orbit coupling is left out, and could move a level in the 6p shell of Pb by half an eV or more, though hardly one in its 6s shell.", "Only the nearest neighbours are listed, so longer bonds may be left out.", "In such a compound of Bi, HSE06's gap may be too wide as well as too narrow, and the levels' depths err with it.", "The remaining notes are on the crystal's structure and ground state.", "With spin–orbit coupling a gap in r²SCAN is usually too narrow, so it needn't be nearer the real one than the gap without."], "structure": {"cell": {"a": 6.616, "b": 5.052, "c": 8.321, "beta": 109.25}, "sites": [["Bi", "4e", 0.2414, 0.2395, 0.1237], ["B", "4e", 0.2895, 0.7472, 0.8878], ["O", "4e", 0.1651, 0.6229, 0.4663], ["O", "4e", 0.2614, 0.0223, 0.363], ["O", "4e", 0.4296, 0.615, 0.3281]], "relaxed_in": "r²SCAN", "starting_structure": "a measured one from the Crystallography Open Database"}, "values": {"host_band_gap_eV": 4.43, "stable_charges": [1, -1], "transition_levels": [{"charges": "+1/-1", "above_valence_band_eV": 0.8, "below_conduction_band_eV": 3.63}]}, "ground_state": {"method": "r²SCAN", "program": "our DFT code", "energy_above_hull_meV_per_atom": 0, "magnetic_order": "none"}, "notes_on_the_results": {"notes": ["VASP then ran HSE06 on four of the defect's structures and on the perfect cell, with the atoms held. Those are the states that were stable in r²SCAN or might become so, and the hybrid hasn't tested any other charge. The valence-band top is the perfect cell's highest level, moved by r²SCAN's step from its k-point to the true top, and the gap of 4.4 eV is HSE06's by our DFT code. These values leave out spin–orbit coupling, which narrows the ground state's gap by 0.46 eV.", "As the Fermi level rises through the gap, the defect's charge goes from +1 to −1. (+1/−1) lies 0.80 eV above the valence-band top and 3.63 eV below the conduction-band bottom. It takes more than one electron at once (negative U), and there the charge 0 lies 0.17 eV higher.", "Counting from the valence-band top, the study from r²SCAN's energies, in the same gap, has (+1/0) at 0.76 eV; (0/−1) at 0.85 eV. That study's energy at a charge of 0 isn't plain r²SCAN's, whose self-interaction tends to spread a carrier. The trapped hole's energy is taken from its orbital, as calculated in the same structure without that carrier.", "At a charge of −1, it has 6 O at 2.36 to 2.67 Å, where Bi had 6 O at 2.17 to 2.61 Å. At a charge of +1, it has 6 O at 2.16 to 2.40 Å, where Bi had 6 O at 2.17 to 2.61 Å.", "With self-interaction taken out, the study in r²SCAN traps a hole 0.85 eV from the valence-band top, at a charge of 0. Methods can differ by half an eV or more on such a carrier, even on one structure.", "The remaining notes are on the crystal's structure and ground state.", "Without spin–orbit coupling, a wide gap in r²SCAN of an oxide of Bi is typically within about 10% of the measured edge of absorption."]}, "run_times": {"this_property": ["Our DFT code, r²SCAN single point, 2 runs (20 atoms): 7 s (36 k-points) and 19 s (150 k-points) on 4 vCPUs.", "Our DFT code, HSE06 single point with band energies (20 atoms, 24 k-points, bands at 3 k-points): 1.8 min on 16 vCPUs (Intel Xeon).", "Our DFT code, r²SCAN single point with band energies (20 atoms, 72 k-points, bands at 4 k-points): 21 s on 4 vCPUs (AMD EPYC).", "Our DFT code, r²SCAN DFPT Γ-point phonons, permittivity and Born charges with their ground state (20 atoms, 36 k-points, further k-points of its own for the field's response): 41 s on 16 vCPUs (AMD EPYC).", "pydefect, finite-size charge corrections, 17 runs: 1 to 5 s each on 4 vCPUs (AMD EPYC), summing to 48 s.", "Its runs, timed or not, include those on the perfect crystal, and the semilocal search for the defect's structures."]}}